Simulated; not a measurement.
{"formula": "CaRh2Sb2", "space_group": "C2/m", "property": "Mössbauer parameters", "of": {"nucleus": "121Sb"}, "method": {"name": "r²SCAN", "program": "dft", "known_error": "In our tests its isomer shifts missed 16 measured ones by 0.5 mm/s on average, and its quadrupole couplings missed 83 measured ones of various elements, three of them Sb's, by 10% in the median."}, "notes": ["The parameters are for atoms at rest. Velocities are for the γ ray of 37.13 keV. The coupling is eQVzz, for the ground level's tabulated quadrupole moment Q of −543 mb (Stone, IAEA, INDC(NDS)-0833, 2021).", "The isomer shift is against InSb, from the density at the nucleus by a straight line that is fitted to the measured shifts of 16 sites. In our tests that line put InSb itself at +0.47 mm/s, and not at zero. How well it ranks similar crystals hasn't been tested.", "Spin–orbit coupling is left out, which can move the gradients at and beside Sb. In our tests it moved some heavy elements' by next to nothing, and Bi's in Bi₂Se₃ by over half."], "structure": {"cell": {"a": 5.975, "b": 7.161, "c": 5.759, "beta": 116.58}, "sites": [["Ca", "2a", 0, 0, 0], ["Rh", "4h", 0, 0.2114, 0.5], ["Sb", "4i", 0.3884, 0, 0.7089]], "relaxed_in": "r²SCAN", "starting_structure": "a calculated one from the Alexandria database"}, "values": {"sites": {"Sb": {"isomer_shift_mm_per_s": 1.01, "quadrupole_coupling_mm_per_s": -10.39, "Vzz_1e21_V_per_m2": 23.7, "asymmetry": 0.15, "Vzz_axis": "at 83° to its shortest bond (to Rh)"}}}, "ground_state": {"method": "r²SCAN", "program": "dft", "energy_above_hull_meV_per_atom": 50, "magnetic_order": "none"}, "notes_on_the_results": {"notes": ["By Löwdin's projections, Sb's valence shell holds 1.57 s and 3.44 p electrons, of which the p orbital along the axis of Vzz holds 1.01 electrons, and the two across it 1.21 each on average. These counts move charge from anions to cations, so they compare only between sites with like neighbours, and to about 0.03 electron. In our tests such counts followed large changes of a gradient, but not always those of about 10%. In a few test crystals an s electron was worth about −19 mm/s of shift, and a p electron +1."]}, "run_times": {"this_property": ["r²SCAN single point with electric field gradients, 2 runs (5 atoms): 12 s (2,156 k-points) and 16 s (3,744 k-points) on 16 vCPUs (AMD EPYC).", "r²SCAN single point (5 atoms, 864 k-points): 32 s on 4 vCPUs (Intel Xeon).", "Together these used 9.6 vCPU-minutes."]}}